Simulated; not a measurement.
{"formula": "Ti2VFe", "space_group": "P4/mmm", "property": "magnetic ordering temperature, exchange couplings and magnons", "method": {"name": "r²SCAN linear response, with a classical Monte Carlo", "program": "The DFT code and UppASD 6.0.2"}, "notes": ["The spins are turned slightly, with all the electrons free to relax, and the energy is mapped on E = −Σ J e·e over pairs of unit vectors, so a positive J favours parallel spins.", "The model leaves out anisotropy, which can hold a collinear order against a small gain.", "The Curie–Weiss temperature is much rougher than an ordering temperature, and can have the wrong sign where couplings compete.", "A coupling's neighbours are the number of such pairs that an atom of its first site has, on average.", "The remaining notes are on the crystal's structure and ground state.", "r²SCAN puts the magnetic metals Cr, Fe and Co too low in energy beside many of their compounds, so one that has been made can seem unstable, most of all where that element is among its competing phases.", "r²SCAN can give a metal moments that are too large, or that the real one lacks, and can choose the wrong order."], "caution": "Some of these results are doubtful; see the notes after them.", "structure": {"cell": {"a": 3.03, "c": 6.236}, "sites": [["Ti", "2g", 0, 0, 0.2675], ["V", "1c", 0.5, 0.5, 0], ["Fe", "1d", 0.5, 0.5, 0.5]], "relaxed_in": "r²SCAN", "starting_structure": "a calculated one from the Alexandria database"}, "values": {"neel_temperature_K": null, "mean_field_temperature_K": null, "curie_weiss_temperature_K": -1100, "model_keeps_the_order": false, "magnon_bandwidth_meV": null, "mean_spins_with_what_they_induce_μB": {"V": 2.5, "Fe": 0.35}, "chief_couplings": [{"pair": "V–V", "distance_Å": 3.03, "neighbours": 4, "spins": "opposed", "J_meV": -75.2}, {"pair": "V–V", "distance_Å": 4.29, "neighbours": 4, "spins": "parallel", "J_meV": 7.8}, {"pair": "V–V", "distance_Å": 6.06, "neighbours": 4, "spins": "parallel", "J_meV": -8.9}, {"pair": "Fe–Fe", "distance_Å": 3.03, "neighbours": 4, "spins": "opposed", "J_meV": 1.7}, {"pair": "V–Fe", "distance_Å": 3.12, "neighbours": 2, "spins": "parallel", "J_meV": -4.6}, {"pair": "V–Fe", "distance_Å": 4.35, "neighbours": 8, "spins": "opposed", "J_meV": -0.7}, {"pair": "V–Fe", "distance_Å": 5.3, "neighbours": 8, "spins": "parallel", "J_meV": 1.3}]}, "ground_state": {"method": "r²SCAN", "program": "dft", "energy_above_hull_meV_per_atom": 18, "magnetic_order": "antiferromagnetic"}, "notes_on_the_results": {"notes": ["In this calculation it is a metal. The spins of Fe are given the atoms' own moments, by Hirshfeld's partitioning, since the DFT code's figure for the moment that turns with each is much smaller, or of the other sign. The magnons depend on that choice, and are rough.", "All of one atom's couplings add up to: V +303, Fe −0.30 meV. In such a sum each counts as positive where it favours this order. The model fades them out between 12 and 24 Å, and each sum is of the faded ones, though the chief couplings are given whole. In the model, parallel spins lie 149 meV per spin above this order, with the structure held.", "Cooled in UppASD, the model ends in a spiral or canted state, 3.2 meV per spin below this order. That gain is 4.1% of the cooled state's energy. In that state the V–Fe pairs at 3.12 Å that are parallel in this order have a mean cosine of −0.01, and the V–Fe pairs at 5.30 Å that are parallel in this order have a mean cosine of 0.00.", "In a classical Monte Carlo (UppASD) the cooled state orders at 634 K, against 1200 K in mean field. Since that state isn't the collinear order that was calculated, neither of its temperatures is given as a value. Couplings from small turns may not hold so far from the calculated order, so they suggest only that turning some spins would lower it.", "The response is on a k-mesh of 864 points, with a smearing of 0.1 eV.", "A metal's distant couplings converge slowly. In our test on 142 metals of up to 16 atoms, by the force theorem, a k-mesh 1.5 times as fine, with the couplings faded out by 36 Å, changed the mean-field temperature by a median 1%. It changed those stiffnesses and magnon speeds that we would give as values by a median 3%, and one in ten by over 14%, and it reversed the order's stability against small turns in 9 of the metals."]}, "run_times": {"this_property": ["r²SCAN single point (8 atoms, 150 k-points, spin-polarised, light settings): 6 s on 4 vCPUs (Intel Xeon).", "r²SCAN single point with exchange couplings (8 atoms, 864 k-points, spin-polarised): 8.9 min on 8 vCPUs (Intel Xeon).", "UppASD, classical Heisenberg Monte Carlo temperature scan with the model's ground state (4 spins and 4,060 couplings per cell, supercells of some thousands of spins): 10 min on 4 vCPUs (AMD EPYC).", "Together these used 1.9 vCPU-hours."]}}